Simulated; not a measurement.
{"step": "Si• + H₂ → Si–H + H", "site": "a dangling bond on Si, backed by three Si", "place": "0.5 Å into the Si from interface 2, the lower (001) face of Si under HfSiO₄", "stack": "HfSiO₄ on Si(001)", "series": ["a molecule that passivates one dangling bond and frees an H atom (at H126, a dangling bond on Si, backed by three Si) in a stack of HfSiO₄ on Si(001), by the molecule", "the step X• + H₂ → X–H + H (X is the site's own atom), at the dangling bonds in a stack of HfSiO₄ on Si(001)"], "model": "The clean cell has 234 atoms and is 10.9 × 10.9 Å in the plane. It repeats 17 Å of Si and 16 Å of amorphous HfSiO₄, with no vacuum. The cell is a periodic stack of 17 Å of Si(001), at its own r²SCAN lattice in the plane, and 16 Å of amorphous HfSiO₄, of about 5.5 g/cm³. The channel's two faces have 24 Si–O and 4 Si–H bonds, and 2 Si–Si between their own atoms. The film has just enough oxygen to close every shell. The learned potentials NEP89 and PET-MAD melted the film and cooled it over about 160 ps, with restraints that kept the faces' chosen bonds, the layers and a small dipole, and kept it from crystallising. It was chosen from several such quenches for a clean gap and a weak field in the channel, in r²SCAN. r²SCAN made and undid 24 defects in it, to let it settle, and relaxed its atoms and its period. A real interface has many local structures, and this is only one model.", "method": "Plane-wave PAW DFT in our DFT code, with waves that fade out about a cutoff of 510 eV and end at 561, the one k-point (¼, ¼, ¼) and 0.01 eV of Gaussian smearing. A model of springs sketched routes for this step, with its possible partners and the sides from which they meet. A learned potential followed those, and proposed 2 routes. The meta-GGA r²SCAN took a single point at each one's top, and relaxed the ends of each, with all atoms free in a fixed lattice. It ran a climbing-image nudged elastic band of five inner images on 1 of them. The screened hybrid HSE06 then relaxed that route's ends and band again. The values in the double range-separated hybrid HISS and the long-range corrected hybrid LC-ωPBE are single points on HSE06's structures. The values in r²SCAN+rVV10 and the GGA RPBE are single points on r²SCAN's structures. The periodic images of each stage's fitted dipole are removed by this study's own model of layered dielectrics. Every functional's start, top and end were solved with a search for lower electronic states. This is one step at one site of one model, and another mechanism can be lower. The energies have no vibrations, tunnelling or temperature.", "known_errors": "Against 10 measured activation energies of H₂'s reaction with dangling bonds and of the H's loss, with zero-point terms, HSE06 was 0.35 eV off on average (16% of their size). That missed our marks, but beat predicting no change between like cases. The others' mean misses were: HISS 0.36 eV (17%), r²SCAN 0.39 eV (18%). At the Si and Ge of a channel, its barriers counted from H₂ in the gas were on average 0.33 eV too low (21%), and its energies to free an H atom 0.48 eV too high (18%). Some of the measured barriers count from H₂ dissolved in the oxide, which could move that first error by 0.1 eV (6%) either way. Those are all in Si, SiGe, SiC or SiO₂, and no other material's, passivant's or step's energy was checked. In 162 cases drawn at random, a wider search from another seed found a top over 0.1 eV lower in r²SCAN for 11, by up to 1.05 eV (65% of its barrier). In 124 cases, VASP's r²SCAN barrier on the same structures differed by 0.01 eV on average (0.9%). A site alone was relaxed once from the clean stack's structure, with no search for lower forms. ", "notes": ["In HSE06 and r²SCAN the H that is given off ends bonded to Si14, and not as a free atom.", "In HSE06 and r²SCAN the program warned that an end may lie above its minimum, which would make the barrier from it too low.", "In HSE06 the path passes a well of at least 0.41 eV, so it is more than one step, and only one of its tops was climbed.", "In r²SCAN the path passes a well of at least 0.64 eV, so it is more than one step, and only one of its tops was climbed.", "In r²SCAN the path dips at least 0.13 eV under its end on that side of the top, so the barrier from that dip is higher.", "In HSE06, HISS, LC-ωPBE, r²SCAN, r²SCAN+rVV10 and RPBE the end has spin or a change of bonds elsewhere in the stack. Its energy then depends on this thin cell, so no barrier or reaction energy uses it."], "conventions": "The reaction energy is the end's less the start's. Each is this route's own local minimum, with the reactants or the products side by side, and their lowest form can lie well under it. Atoms keep their numbers in the clean stack, but for added ones and the site's own H, which follow those, and z runs across the layers. Each near atom is given in one periodic image, so a bond may cross the cell's edge. An IAO charge is an atom's charge in our DFT code's intrinsic atomic orbitals.", "bonds_in_HSE06": {"broken": ["Si14–Si17", "H235–H236"], "formed": ["Si8–H235", "Si14–H236"]}, "barrier_eV": {"HSE06": 1.05, "HISS": 1.08, "LC-ωPBE": 1.04, "r²SCAN": 1.03, "r²SCAN+rVV10": 1.02, "RPBE": 1.11}, "eV over the neutral dangling bond alone and H₂ in the gas": {"start": {"HSE06": 0.12, "HISS": 0.1, "LC-ωPBE": 0.14, "r²SCAN": 0.08, "r²SCAN+rVV10": -0.02, "RPBE": 0.31}, "top": {"HSE06": 1.17, "HISS": 1.18, "LC-ωPBE": 1.18, "r²SCAN": 1.11, "r²SCAN+rVV10": 1.0, "RPBE": 1.42}}, "eV over the neutral passivated site alone and a free H atom": {"start": {"HSE06": -0.95, "HISS": -0.91, "LC-ωPBE": -0.81, "r²SCAN": -1.12, "r²SCAN+rVV10": -1.19, "RPBE": -0.96}, "top": {"HSE06": 0.09, "HISS": 0.17, "LC-ωPBE": 0.23, "r²SCAN": -0.09, "r²SCAN+rVV10": -0.17, "RPBE": 0.15}}, "reaction_energy_between_the_separated_parts_eV": {"HSE06": 1.08, "HISS": 1.01, "LC-ωPBE": 0.95, "r²SCAN": 1.2, "r²SCAN+rVV10": 1.17, "RPBE": 1.28}, "agreement_of_the_functionals": {"spread_of_the_barrier": "0.09 eV, or 9% of HSE06's barrier"}, "paths": {"HSE06": {"distance_along_it_angstrom": [0.0, 1.07, 2.22, 3.28, 4.59, 5.62, 7.03], "uncorrected_energy_eV": [0.0, 0.07, 1.05, 0.18, 0.31, 0.6, 0.09], "lengths_angstrom": {"Si8–H235": [2.55, 2.35, 1.54, 1.49, 1.49, 1.49, 1.49], "Si14–Si17": [2.4, 2.4, 2.4, 2.41, 2.4, 2.48, 3.48], "Si14–H236": [3.63, 3.74, 3.49, 3.18, 2.89, 1.86, 1.51], "H235–H236": [0.75, 0.75, 1.31, 2.26, 2.54, 3.25, 2.89]}}, "r²SCAN": {"distance_along_it_angstrom": [0.0, 1.04, 2.11, 3.31, 4.69, 5.63, 6.9], "uncorrected_energy_eV": [0.0, 0.06, 1.03, -0.04, 0.34, 0.61, 0.09], "lengths_angstrom": {"Si8–H235": [2.56, 2.34, 1.53, 1.49, 1.49, 1.49, 1.49], "Si14–Si17": [2.4, 2.4, 2.41, 2.41, 2.4, 2.48, 3.45], "Si14–H236": [3.65, 3.77, 3.48, 3.13, 2.9, 2.01, 1.51], "H235–H236": [0.75, 0.75, 1.38, 2.33, 2.51, 3.2, 2.9]}}}, "hydrogen's_vibrations_in_r²SCAN": {"moving_atoms_with_all_others_held": ["H235", "H236"], "harmonic_modes_per_cm": {"start": [131, 172, 294, 369, 454, 4273], "top": ["890i", 147, 266, 410, 656, 1877], "end": [575, 618, 618, 732, 2036, 2151], "H₂ in the gas": [4437]}, "zero_point_energy_to_add_eV": {"barrier": {"H": -0.145, "D": -0.103}, "top_over_H₂_in_the_gas": {"H": -0.07, "D": -0.05}, "reverse_barrier": {"H": -0.209, "D": -0.148}, "reaction_energy": {"H": 0.064, "D": 0.045}}}, "rates": {"about": "Estimates as (kT/h) exp(−barrier/kT), with any zero-point term above, and with no entropy or tunnelling. They are for atoms that already lie as at that end, so the supply of a reactant isn't in them. A barrier under 0.15 eV has none, nor has a path with no top between its ends, or an end that is held or that lies over a dip. The isotope ratio is from the harmonic partition functions of the modes above. An error of 0.1 eV is a factor of 18 at 125 °C, and of 6 at 400 °C.", "forward at 125 °C": {"log10_per_second": {"HSE06": 1.5, "HISS": 1.1, "LC-ωPBE": 1.6, "r²SCAN": 1.7, "r²SCAN+rVV10": 1.8, "RPBE": 0.7}, "spread_in_decades": 1.1, "rate_over_that_with_D_for_every_moving_H": 4.7}, "forward at 400 °C": {"log10_per_second": {"HSE06": 6.4, "HISS": 6.1, "LC-ωPBE": 6.4, "r²SCAN": 6.5, "r²SCAN+rVV10": 6.6, "RPBE": 5.9}, "spread_in_decades": 0.7, "rate_over_that_with_D_for_every_moving_H": 2.8}}, "electrons_in_HSE06": {"gap of Si, eV": 1.13, "start": {"iao_charges": {"H235": -0.03, "H236": 0.02, "Si8": -0.04}, "hirshfeld_spins": {"Si8": 0.53}, "localised orbitals over the valence edge of Si": [{"eV": -0.14, "spin": "up", "filling": 1.0, "largest_shares": {"Si8": 0.35, "Si16": 0.06}}, {"eV": 1.28, "spin": "down", "filling": 0.0, "largest_shares": {"Si8": 0.28, "Si5": 0.04}}]}, "top": {"iao_charges": {"H235": -0.01, "H236": -0.04, "Si8": 0.07}, "hirshfeld_spins": {"H236": 0.46, "Si8": 0.16, "Si5": 0.08, "H235": 0.08}, "localised orbitals over the valence edge of Si": [{"eV": -0.54, "spin": "up", "filling": 1.0, "largest_shares": {"H236": 0.15, "Si5": 0.08, "Si8": 0.07, "H235": 0.05}}, {"eV": 1.53, "spin": "down", "filling": 0.0, "largest_shares": {"H236": 0.15, "Si8": 0.05, "Si5": 0.04, "H235": 0.03}}]}, "end": {"iao_charges": {"H235": -0.06, "H236": -0.09, "Si8": 0.07}, "hirshfeld_spins": {"Si17": 0.47}}}, "ends_in_HSE06": {"start": [{"atom": "H235", "bonds_angstrom": {"H236": 0.749}}, {"atom": "H236", "bonds_angstrom": {"H235": 0.749}}, {"atom": "Si8", "bonds_angstrom": {"Si15": 2.324, "Si16": 2.329, "Si5": 2.382}, "bond_angles_degrees": [106.0, 112.7, 113.8]}], "end": [{"atom": "H235", "bonds_angstrom": {"Si8": 1.487}}, {"atom": "H236", "bonds_angstrom": {"Si14": 1.506}}, {"atom": "Si8", "bonds_angstrom": {"H235": 1.487, "Si15": 2.342, "Si16": 2.346, "Si5": 2.407}, "bond_angles_degrees": [102.8, 108.5, 109.8, 110.9, 111.9, 112.4]}]}, "near_atoms_in_HSE06_angstrom": {"start": {"H236": [-0.24, -0.84, -1.06], "H235": [-0.59, -0.27, -0.71], "Si8": [-1.41, 1.59, 0.82], "O121": [2.48, -1.09, -0.88], "Si15": [-2.34, -0.26, 1.87], "Si3": [2.36, -1.9, 0.53], "Si16": [0.42, 2.46, 1.97], "Si14": [0.54, -2.94, 1.79], "O173": [0.26, -2.66, -2.31], "O159": [-0.1, 0.5, -3.64], "Si24": [-0.9, -1.63, 3.15], "O125": [-3.53, -1.79, -1.02], "O188": [-2.57, 1.38, -3.01], "Si7": [-3.96, -1.35, 0.5], "O124": [-1.35, -3.99, -0.66], "Si140": [-1.69, 0.48, -3.99], "O234": [0.37, 3.08, -3.15], "Si199": [-0.93, -3.8, -2.2], "Si5": [-3.19, 3.15, 0.54], "Si182": [1.17, -2.59, -3.65], "O200": [-2.3, -1.03, -3.97], "Si6": [-0.67, -4.62, 0.69], "O123": [-3.65, 3.09, -1.02], "Si23": [-3.67, 1.03, 3.34], "Si22": [-0.94, 3.8, 3.34], "Si17": [1.79, -4.27, 3.35]}, "top, those over 0.1 Å from the start": {"H236": [0.0, 0.0, 0.0], "H235": [-0.76, 0.91, -0.55], "Si8": [-1.35, 1.5, 0.74]}, "end, those over 0.1 Å from the start": {"H236": [-0.72, -1.63, 0.24], "H235": [-0.96, 1.12, -0.64], "Si8": [-1.38, 1.53, 0.73], "Si14": [0.1, -2.46, 1.2], "O124": [-1.47, -4.2, -0.79], "Si17": [1.85, -4.4, 3.49]}}, "run_times": ["r²SCAN relaxation in our DFT code (234 atoms): 97 s on 16 vCPUs (AMD EPYC).", "r²SCAN single point with a search for lower states in our DFT code, 5 runs (233 to 235 atoms): 160 to 282 s each on 16 vCPUs (AMD EPYC, Intel Xeon).", "sketches of the reaction's routes from a model of springs: 2 s on 2 vCPUs (AMD EPYC).", "searches for saddles and their ends with a learned potential, and not DFT (235 atoms): 78 s on one shared H100.", "r²SCAN single point in our DFT code, 2 runs (235 atoms): 86 to 165 s each on 16 vCPUs (AMD EPYC, Intel Xeon).", "r²SCAN relaxation of a reaction's end in our DFT code, 7 runs (233 to 235 atoms): 168 to 655 s each on 16 vCPUs (AMD EPYC, Intel Xeon).", "r²SCAN elastic band in our DFT code (235 atoms): 1,458 s on 32 vCPUs (AMD EPYC).", "HSE06 relaxation in our DFT code (234 atoms): 419 s on 16 vCPUs (AMD EPYC).", "HSE06 single point with a search for lower states in our DFT code (234 atoms): 46 s on one H200.", "HSE06 relaxation of a reaction's end in our DFT code, 3 runs (233 to 235 atoms): 876 to 1,929 s each on 16 vCPUs (AMD EPYC, AMD EPYC 9755, Intel Xeon Platinum 8488C).", "HSE06 elastic band in our DFT code (235 atoms): 281 s on one H100.", "HSE06 single point with a search for lower states in our DFT code, 4 runs (233 to 235 atoms): 962 to 1,873 s each on 32 vCPUs (AMD EPYC, AMD EPYC 9755, Intel Xeon).", "HISS single point with a search for lower states in our DFT code, 4 runs (233 to 235 atoms): 800 to 1,496 s each on 32 vCPUs (AMD EPYC, Intel Xeon).", "HISS single point with a search for lower states in our DFT code (234 atoms): 94 s on one H100.", "RPBE single point with a search for lower states in our DFT code, 5 runs (233 to 235 atoms): 123 to 286 s each on 16 vCPUs (AMD EPYC, Intel Xeon).", "r²SCAN+rVV10 single point with a search for lower states in our DFT code, 5 runs (233 to 235 atoms): 168 to 239 s each on 16 vCPUs (AMD EPYC).", "LC-ωPBE single point with a search for lower states in our DFT code, 4 runs (233 to 235 atoms): 1,985 to 5,198 s each on 32 vCPUs (AMD EPYC, AMD EPYC 9755, Intel Xeon).", "LC-ωPBE single point with a search for lower states in our DFT code (234 atoms): 92 s on one H200.", "r²SCAN displacements of hydrogen in our DFT code, 3 runs (235 atoms): 499 to 1,844 s each on 16 vCPUs (AMD EPYC, Intel Xeon)."]}